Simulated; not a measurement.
{"formula": "Ca2Bi2O5", "space_group": "P2_1/c", "property": "pair of antisites", "of": {"defect": "Bi and Ca on each other's sites", "charge": 0}, "method": {"name": "r²SCAN supercell, relaxed in a fixed cell", "program": "dft", "known_error": "It wasn't checked against measurement; in our tests larger cells changed it by up to 0.52 eV, and may change it by more where the two atoms aren't neighbours or leave their sites."}, "notes": ["Two nearby atoms of unlike elements, from among Bi and Ca, were exchanged in a supercell of 72 atoms that repeats every 10.6 Å, and all atoms were relaxed in the fixed cell.", "Only the neutral defect was calculated, though in a crystal with a gap a charged one may cost less.", "The values leave out spin–orbit coupling.", "The remaining notes are on the crystal's structure and ground state.", "With spin–orbit coupling a gap in r²SCAN is usually too narrow, so it needn't be nearer the real one than the gap without."], "values": {"energy_to_exchange_two_nearby_atoms_eV": 0.59}, "structure": {"cell": {"a": 7.034, "b": 6.665, "c": 6.243, "beta": 104.15}, "sites": [["Ca", "4e", 0.3892, 0.0811, 0.2093], ["Bi", "4e", 0.1235, 0.6187, 0.2297], ["O", "2a", 0, 0, 0], ["O", "4e", 0.3104, 0.6779, 0.9396], ["O", "4e", 0.3339, 0.1041, 0.8197]], "relaxed_in": "r²SCAN", "starting_structure": "a guess, made by putting other elements into another crystal's structure, and relaxing or resizing it with learned potentials"}, "ground_state": {"method": "r²SCAN", "program": "dft", "energy_above_hull_meV_per_atom": 51, "magnetic_order": "none"}, "notes_on_the_results": {"notes": ["The cheapest pair is Bi–Ca (3.36 Å), whose exchange takes 0.59 eV.", "The mean distance to the atoms that were nearest to each site goes from 2.14 to 2.27 Å with Ca on Bi's site (3 O) and from 2.35 to 2.49 Å with Bi on Ca's site (4 O, which end at 2.19 to 3.01 Å). Those atoms are each site's nearest before the swap, and needn't be so afterwards. The distances that shorten by 0.4 Å or more, to under 3.6 Å, are 1 Ca–O from 2.94 to 2.39 Å and 1 Bi–O from 2.98 to 2.18 Å.", "The crystal's gap in r²SCAN is 2.35 eV, and the swap leaves no level deep in it, and no free electrons or holes.", "A learned potential (PET-OMat) gave DFT its first guesses, and found no other low minimum by pushing the atoms around this pair, leaving aside any in which it goes back. Also relaxed: Bi–Ca (3.39 Å), 0.20 eV higher; Bi–Ca (3.73 Å), 0.52 eV higher; Bi–Ca (3.62 Å), 0.52 eV higher.", "The remaining notes are on the crystal's structure and ground state.", "Another structure of this formula, one from the Materials Project in space group P-1, lies 44 meV per atom below the crystal.", "Without spin–orbit coupling, a wide gap in r²SCAN of an oxide of Bi is typically within about 10% of the measured edge of absorption."]}, "run_times": {"this_property": ["The learned potential PET-OMat, relaxations of a supercell with an antisite pair (72 atoms, 4 defect positions): 59 s on 16 vCPUs (AMD EPYC).", "r²SCAN relaxation in a fixed cell, 5 runs (72 atoms, 9 k-points): from 66 s (7 steps) to 89 s (9 steps) on 16 vCPUs (Intel Xeon), summing to 6.3 min.", "r²SCAN single point, 10 runs (72 atoms): from 59 s (18 k-points) to 97 s (9 k-points, spin-polarised) on 16 vCPUs (Intel Xeon), summing to 14 min.", "r²SCAN single point, 2 runs (18 atoms): 39 s (72 k-points) and 39 s (36 k-points) on 4 vCPUs (Intel Xeon).", "Together these used 5.7 vCPU-hours.", "Its runs, timed or not, include those on the perfect crystal."]}}